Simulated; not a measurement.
{"formula": "TaW2", "space_group": "Cmcm", "property": "plasma frequency and Fermi velocity", "method": {"name": "r²SCAN", "program": "The DFT code and BoltzTraP2 26.3.1", "known_error": "In our tests on 28 metals, its plasma frequencies missed the measured ones by 13% in the median and were mostly too high, most of all in the magnets Fe and FeSn, at 1.7 and 2.6 times the measured."}, "notes": ["BoltzTraP2 interpolated the bands from 909 irreducible k-points. The sums over the Fermi surface are at 300 K, without spin–orbit coupling. The plasma frequency is Drude's, unscreened. All electrons are taken to have one mean free path λ, which isn't calculated. Correlations that make electrons heavier are left out."], "caution": "The crystal's structure or ground state is in some doubt; see the notes after the results.", "values": {"plasma_frequency_eV": 6.5, "rms_fermi_velocity_1e5_m_per_s": 8.21, "resistivity_times_mean_free_path_1e-16_ohm_m2": 10.0, "lowest_plasma_frequency_eV": 5.48, "highest_plasma_frequency_eV": 7.1, "resistivity_times_mean_free_path_along_best_axis_1e-16_ohm_m2": 8.63, "resistivity_times_mean_free_path_along_worst_axis_1e-16_ohm_m2": 13.4}, "structure": {"cell": {"a": 3.203, "b": 13.646, "c": 4.526}, "sites": [["Ta", "4c", 0, 0.0829, 0.25], ["W", "4c", 0, 0.4134, 0.25], ["W", "4c", 0, 0.753, 0.25]], "relaxed_in": "r²SCAN", "starting_structure": "a calculated one from the Alexandria database"}, "ground_state": {"method": "r²SCAN", "program": "dft", "energy_above_hull_meV_per_atom": 6, "magnetic_order": "none"}, "notes_on_the_results": {"notes": ["The plasma frequency is 7.10 eV along c, 6.79 along a and 5.48 along b, with a root mean square of 6.50. On their own k-mesh, these sums have 0.40 states per eV and atom at the Fermi level.", "The resistivity times λ is 8.63 × 10⁻¹⁶ Ω m² along c, 9.24 along a and 13.4 along b, with a harmonic mean of 10.0.", "The remaining notes are on the crystal's structure and ground state.", "The crystal lies 6 meV per atom above another structure of this formula, one from OQMD in space group I4/mmm."]}, "run_times": {"this_property": ["r²SCAN single point with band energies (6 atoms, 450 k-points, bands at 144 k-points): 24 s on 4 vCPUs (Intel Xeon).", "r²SCAN single point with band energies, 4 runs (6 atoms, 450 k-points): from 5 s (bands at 320 k-points) to 10 s (bands at 375 k-points) on 16 vCPUs, summing to 31 s.", "BoltzTraP2, band interpolation and Boltzmann transport, 3 runs (6 atoms, 8 bands): from 16 s (144 irreducible k-points) to 20 s (909 irreducible k-points) on 4 vCPUs (AMD EPYC), summing to 54 s.", "Together these used 13 vCPU-minutes."]}}